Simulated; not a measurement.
{"material": "amorphous SiO₂/largely crystalline HfO₂ with an oxide layer of 50% Al and 50% Dy", "family": "dipole layers between amorphous silica and largely crystalline hafnia", "design": {"dopant": "Al", "codopant": "Dy", "share": 50}, "added_cations_1e14_per_cm2": {"Al": 3.63, "Dy": 3.63}, "method": "Learned potentials made this structure. NEP89 quenched the two films, and PET-MAD relaxed them, and then, with every mass set to 25 u, melted the middle of the stack at 5000 K, held it at 3200 K for 4.5 ps, cooled it to 1400 K in 9 ps and then to 100 K, and relaxed it. r²SCAN in our DFT code at 500 eV (PAW, Γ point, dipole correction) then relaxed it for up to 12 steps, towards 0.12 eV/Å. Atoms tagged 0 stayed where the potentials put them, and those tagged 2 moved as one body. The undoped stacks' and crystalline oxides' values were calculated beforehand in our DFT code, with the same PAW files. A threshold shift is the vacuum step of a blank, which is the same stack with a layer of HfO₂, less this stack's. The learned potential is poor for open 4f shells, so it melted Y in place of Dy, and only the DFT relaxation tells the two apart. There Dy is trivalent, with its 4f electrons held in the core, so their levels are left out of the gap.", "check_against_measurements": "This method missed its check: for six elements, differences between mean shifts were 0.32 V off, where 0.25 was allowed and predicting no change gives 0.44. That supports a large change's direction, and not its size. The other quantities are unchecked. Measured with Al alone, in other stacks: +40 mV for each 10¹⁴/cm² (Suarez-Segovia et al., IEEE Electron Device Letters), and +0.12 V for 0.56 nm of its oxide (Zheng et al., IEEE Transactions on Electron Devices, 2022). Measured with Dy alone, in other stacks: about −0.25 V from a 1 nm cap, of which an unknown share reached the interface (Van Elshocht et al., Journal of Vacuum Science and Technology B 27, 209, 2009).", "limits": "There is no silicon channel, gate metal or fixed charge, and the layer was put at the interface by hand. The potentials have no explicit long-range electrostatics. PET-MAD's energies favour large dipoles more than r²SCAN's do, so it probably exaggerates differences between layers. The slab's free faces can set its gap. The melt's height is fixed by an assumed volume for each oxide, which the added thickness mostly repeats.", "note": "This is one small glass. Its step scatters from glass to glass by 0.6 to 1.2 V, depending on the layer, so only the mean of many is a prediction. A state's shares are as our DFT code divides it among the atoms, and another division would give other shares.", "caution": "Some of these results are doubtful; see the notes after them.", "zero_of_the_shifts": "The blank only adds HfO₂ to HfO₂, which should shift nothing, yet its vacuum step lies 0.26 ± 0.05 V from that of the stack with no layer, for an unknown cause. So the zero of these shifts is unsure by about that much, and those from the blank were mostly more negative than the measured ones. This layer's mean shift is negative from the blank and positive from the stack with no layer, so the calculation doesn't show which way it moves a threshold.", "threshold_shift_of_all_cells_V": {"mean": -0.203, "standard_error": 0.077, "cells": 127, "mean_from_the_stack_with_no_layer": 0.067}, "r2SCAN": {"vacuum_step_hafnia_less_silica_eV": -2.032, "slab_gap_eV": 3.642, "highest_filled_state_shares": {"Si": 0.01, "O": 0.94, "Hf": 0.01, "Al": 0.02, "Dy": 0.02}, "lowest_empty_state_shares": {"Si": 0.0, "O": 0.4, "Hf": 0.6, "Al": 0.0, "Dy": 0.0}, "threshold_shift_V": 0.01, "largest_force_left_eV_per_angstrom": 0.098, "dopants": {"Al": {"effective_coordination_number": 4.12, "oxygen_bond_angstrom": 1.792, "share_of_its_oxygens_on_Si": 0.53, "share_of_its_oxygens_on_Hf": 0.53}, "Dy": {"effective_coordination_number": 4.41, "oxygen_bond_angstrom": 2.209, "share_of_its_oxygens_on_Si": 0.65, "share_of_its_oxygens_on_Hf": 0.29}}, "Si_O_Si_bridges": 40, "oxygens_on_one_Si": 16, "O_O_bonds": 0}, "structure_from_the_learned_potentials": {"cell_angstrom": [10.5, 10.5, 29.0], "elements": "Si O Si O Si O Si Si O O O Si O Si O O O Si O O O O Si O Si O O O O Si O O O O O O Si Si Si Si Si O O O O O Si O O O O O O O O O Si O O O Si Si O O O Si O Si O O Si Si O O Hf Hf O O Hf O Hf O O O O Hf Hf O Hf O Hf O O Hf O O O O O Hf O Hf O O O O Hf O O O O Hf O O Hf O O Hf Hf O O Hf O Hf Hf O Hf O O O Hf O O O Hf O O O O O O Hf Hf O O Al Al Dy O O O Dy Dy O Al O Al Dy O O O O O O", "tags": "01010000111111011111110110011001001011101000011110000010000101001101001012122112212112211222111221112121111122121111221112221212122122122212122211111111111111111111", "positions_angstrom": [[3.743, 9.258, 7.348], [6.499, 4.496, 9.618], [0.996, 9.025, 6.506], [4.352, 3.095, 11.101], [5.669, 6.847, 7.514], [3.729, 0.395, 7.561], [1.188, 6.043, 6.187], [9.689, 3.949, 5.955], [1.036, 6.933, 12.487], [5.145, 9.146, 13.528], [7.22, 3.125, 12.239], [8.779, 1.219, 9.436], [2.533, 8.965, 13.001], [3.173, 6.129, 10.845], [6.398, 7.084, 8.939], [9.512, 6.247, 13.724], [6.124, 1.12, 13.722], [8.071, 5.568, 16.567], [0.328, 4.486, 9.889], [8.797, 10.413, 10.377], [7.578, 6.493, 15.363], [2.592, 4.971, 11.865], [3.985, 4.706, 6.308], [10.26, 9.256, 12.803], [2.979, 3.357, 11.962], [5.349, 4.508, 5.382], [6.988, 3.467, 7.216], [1.591, 2.652, 11.309], [3.109, 2.897, 13.475], [10.188, 5.199, 8.621], [9.614, 4.097, 7.583], [4.655, 0.217, 15.714], [8.946, 6.193, 8.905], [3.477, 3.138, 6.547], [1.987, 6.859, 9.962], [4.702, 2.614, 8.628], [7.426, 2.052, 13.405], [0.436, 5.608, 13.276], [4.969, 3.846, 9.758], [4.295, 1.884, 7.244], [0.162, 3.384, 11.037], [2.595, 9.152, 6.198], [4.532, 5.652, 7.558], [8.241, 4.316, 5.25], [0.747, 9.041, 8.117], [4.085, 5.232, 9.862], [3.935, 8.057, 13.145], [7.613, 6.156, 11.284], [10.283, 4.291, 12.395], [8.18, 1.117, 6.212], [0.695, 7.567, 5.84], [9.844, 1.242, 8.221], [0.072, 10.287, 6.018], [0.232, 5.026, 5.369], [1.187, 9.093, 10.706], [2.716, 5.594, 5.783], [6.854, 4.629, 6.064], [5.634, 1.477, 6.431], [7.288, 1.22, 8.622], [8.645, 0.986, 13.145], [9.772, 1.103, 6.57], [1.161, 8.533, 12.255], [5.046, 8.304, 7.011], [3.22, 8.6, 8.741], [9.496, 2.319, 10.546], [7.373, 5.964, 9.712], [6.85, 6.189, 6.574], [1.728, 8.368, 9.339], [0.929, 5.877, 7.798], [10.278, 2.436, 5.771], [5.724, 10.296, 14.555], [7.044, 1.832, 7.126], [7.793, 3.061, 14.655], [2.936, 3.025, 21.737], [5.301, 1.157, 18.294], [1.687, 6.517, 23.324], [5.79, 4.772, 23.747], [6.26, 6.647, 18.12], [2.446, 10.133, 19.66], [0.54, 4.768, 23.75], [1.688, 3.019, 23.324], [4.309, 2.923, 18.143], [8.185, 3.019, 21.738], [6.693, 8.242, 19.998], [9.244, 2.945, 18.185], [9.599, 8.267, 22.22], [6.937, 3.02, 23.324], [3.831, 4.791, 16.385], [2.788, 3.081, 19.584], [0.543, 8.268, 23.744], [4.35, 8.271, 22.219], [5.464, 10.021, 21.934], [1.491, 4.701, 19.755], [5.072, 4.937, 17.961], [4.009, 7.287, 11.667], [0.542, 1.27, 23.747], [8.184, 6.522, 21.737], [6.672, 1.318, 19.749], [8.793, 6.299, 17.927], [5.209, 8.295, 18.572], [2.983, 4.773, 23.696], [7.69, 6.397, 19.673], [0.213, 6.516, 21.934], [4.01, 1.241, 20.083], [3.99, 8.341, 20.129], [1.488, 8.293, 19.745], [7.906, 9.969, 19.674], [9.254, 8.233, 19.933], [0.215, 3.02, 21.933], [2.934, 10.019, 21.736], [1.282, 3.359, 17.541], [9.6, 4.768, 22.221], [1.513, 1.513, 19.485], [9.288, 4.813, 20.063], [0.39, 1.444, 17.579], [6.94, 1.727, 17.087], [8.234, 1.273, 23.695], [1.686, 10.018, 23.321], [10.45, 8.352, 18.142], [9.188, 1.161, 20.146], [2.001, 1.232, 16.277], [9.6, 1.27, 22.22], [5.792, 1.27, 23.749], [6.936, 6.52, 23.323], [7.979, 2.9, 19.728], [2.984, 8.27, 23.694], [2.498, 6.532, 19.61], [2.984, 1.271, 23.689], [6.405, 9.875, 18.041], [8.231, 4.771, 23.692], [4.35, 4.771, 22.22], [1.007, 10.067, 18.1], [8.235, 8.27, 23.696], [8.184, 10.021, 21.738], [10.441, 4.744, 18.299], [5.464, 3.02, 21.935], [2.935, 6.52, 21.737], [5.793, 8.272, 23.746], [9.338, 4.536, 16.307], [0.211, 10.019, 21.934], [6.941, 4.413, 16.931], [4.352, 1.27, 22.218], [6.938, 10.02, 23.325], [5.463, 6.522, 21.932], [3.772, 6.785, 18.033], [3.046, 10.285, 16.356], [8.224, 2.934, 16.396], [7.789, 4.993, 13.098], [1.35, 5.145, 14.54], [7.18, 9.798, 15.293], [1.026, 6.48, 17.972], [2.52, 3.332, 15.44], [2.582, 6.689, 15.899], [9.305, 1.343, 16.255], [9.376, 0.034, 11.97], [8.9, 9.875, 17.913], [7.886, 0.225, 16.692], [8.87, 8.154, 14.638], [2.504, 8.723, 16.087], [6.739, 4.556, 19.59], [3.793, 10.123, 18.087], [3.913, 6.938, 14.262], [4.038, 4.884, 19.9], [10.133, 8.141, 16.198]]}, "structure_after_r2SCAN": {"cell_angstrom": [10.5, 10.5, 29.0], "elements": "Si O Si O Si O Si Si O O O Si O Si O O O Si O O O O Si O Si O O O O Si O O O O O O Si Si Si Si Si O O O O O Si O O O O O O O O O Si O O O Si Si O O O Si O Si O O Si Si O O Hf Hf O O Hf O Hf O O O O Hf Hf O Hf O Hf O O Hf O O O O O Hf O Hf O O O O Hf O O O O Hf O O Hf O O Hf Hf O O Hf O Hf Hf O Hf O O O Hf O O O Hf O O O O O O Hf Hf O O Al Al Dy O O O Dy Dy O Al O Al Dy O O O O O O", "tags": "01010000111111011111110110011001001011101000011110000010000101001101001012122112212112211222111221112121111122121111221112221212122122122212122211111111111111111111", "positions_angstrom": [[3.743, 9.258, 7.348], [6.463, 4.499, 9.611], [0.996, 9.025, 6.506], [4.274, 3.05, 11.076], [5.669, 6.847, 7.514], [3.729, 0.395, 7.561], [1.188, 6.043, 6.187], [9.689, 3.949, 5.955], [0.784, 6.786, 12.355], [4.831, 9.067, 13.266], [7.019, 2.903, 11.964], [8.752, 1.159, 9.399], [2.24, 8.838, 12.944], [3.048, 6.024, 10.771], [6.398, 7.084, 8.939], [9.23, 6.126, 13.61], [5.648, 1.055, 13.505], [7.508, 5.4, 16.227], [0.295, 4.43, 9.87], [8.751, 10.302, 10.257], [7.066, 6.25, 14.945], [2.46, 4.871, 11.781], [3.985, 4.706, 6.308], [9.98, 9.086, 12.697], [2.867, 3.267, 11.885], [5.349, 4.508, 5.382], [6.988, 3.467, 7.216], [1.487, 2.556, 11.239], [2.955, 2.771, 13.387], [10.188, 5.199, 8.621], [9.614, 4.097, 7.583], [4.077, 0.074, 15.424], [8.946, 6.193, 8.905], [3.477, 3.138, 6.547], [1.92, 6.812, 9.886], [4.702, 2.614, 8.628], [7.025, 1.857, 13.163], [0.134, 5.498, 13.152], [4.946, 3.815, 9.761], [4.295, 1.884, 7.244], [0.068, 3.288, 10.964], [2.595, 9.152, 6.198], [4.532, 5.652, 7.558], [8.241, 4.316, 5.25], [0.747, 9.041, 8.117], [4.021, 5.172, 9.822], [3.646, 7.956, 13.055], [7.56, 6.155, 11.262], [10.055, 4.163, 12.291], [8.18, 1.117, 6.212], [0.695, 7.567, 5.84], [9.844, 1.242, 8.221], [0.072, 10.287, 6.018], [0.232, 5.026, 5.369], [1.052, 9.001, 10.655], [2.716, 5.594, 5.783], [6.854, 4.629, 6.064], [5.634, 1.477, 6.431], [7.288, 1.22, 8.622], [8.166, 0.678, 13.01], [9.772, 1.103, 6.57], [0.897, 8.397, 12.168], [5.046, 8.304, 7.011], [3.22, 8.6, 8.741], [9.396, 2.239, 10.524], [7.362, 5.957, 9.686], [6.85, 6.189, 6.574], [1.708, 8.343, 9.31], [0.929, 5.877, 7.798], [10.278, 2.436, 5.771], [5.243, 10.227, 14.322], [7.044, 1.832, 7.126], [7.343, 2.874, 14.412], [2.123, 2.845, 21.406], [4.586, 0.985, 17.977], [0.874, 6.337, 22.992], [4.977, 4.592, 23.416], [5.606, 6.51, 17.783], [1.716, 9.948, 19.318], [-0.272, 4.588, 23.418], [0.875, 2.84, 22.992], [3.596, 2.74, 17.74], [7.372, 2.839, 21.406], [5.922, 8.063, 19.714], [8.654, 2.784, 17.891], [8.786, 8.087, 21.888], [6.124, 2.84, 22.992], [3.413, 4.68, 16.058], [2.053, 2.924, 19.208], [-0.27, 8.088, 23.412], [3.537, 8.092, 21.888], [4.651, 9.841, 21.602], [0.763, 4.558, 19.502], [4.472, 4.776, 17.703], [3.835, 7.17, 11.629], [-0.27, 1.09, 23.415], [7.371, 6.343, 21.405], [5.911, 1.171, 19.462], [8.151, 6.166, 17.593], [4.499, 8.125, 18.276], [2.17, 4.593, 23.364], [7.004, 6.261, 19.334], [-0.6, 6.336, 21.602], [3.266, 1.075, 19.73], [3.216, 8.17, 19.797], [0.726, 8.123, 19.438], [7.118, 9.813, 19.368], [8.476, 8.011, 19.625], [-0.598, 2.84, 21.602], [2.121, 9.839, 21.404], [0.748, 3.215, 17.338], [8.787, 4.588, 21.889], [0.784, 1.333, 19.184], [8.55, 4.657, 19.73], [-0.174, 1.294, 17.254], [6.381, 1.576, 16.889], [7.421, 1.093, 23.364], [0.873, 9.838, 22.989], [9.721, 8.184, 17.842], [8.413, 0.99, 19.825], [1.431, 1.07, 15.987], [8.787, 1.09, 21.888], [4.979, 1.09, 23.417], [6.123, 6.341, 22.991], [7.271, 2.713, 19.368], [2.172, 8.09, 23.362], [1.769, 6.382, 19.294], [2.171, 1.092, 23.357], [5.669, 9.71, 17.776], [7.418, 4.591, 23.36], [3.537, 4.591, 21.889], [0.297, 9.899, 17.778], [7.422, 8.09, 23.364], [7.371, 9.841, 21.407], [9.796, 4.591, 18.023], [4.651, 2.84, 21.604], [2.122, 6.34, 21.405], [4.98, 8.093, 23.415], [8.795, 4.379, 16.016], [-0.602, 9.839, 21.602], [6.4, 4.25, 16.64], [3.539, 1.09, 21.886], [6.125, 9.84, 22.993], [4.65, 6.342, 21.601], [3.108, 6.59, 17.76], [2.439, 10.098, 16.005], [7.663, 2.779, 16.163], [7.595, 4.762, 12.917], [1.025, 4.966, 14.394], [6.634, 9.682, 15.081], [0.36, 6.322, 17.654], [2.159, 3.15, 15.277], [2.113, 6.538, 15.662], [8.736, 1.174, 15.984], [9.119, -0.129, 11.893], [8.187, 9.694, 17.68], [7.341, 0.102, 16.423], [8.271, 8.006, 14.262], [1.789, 8.574, 15.788], [6.029, 4.384, 19.258], [3.095, 9.936, 17.757], [3.637, 6.934, 14.256], [3.308, 4.676, 19.575], [9.374, 8.079, 15.915]]}, "notes_on_the_results": {"known_limit": "Where our DFT code holds a lanthanide's 4f shell in the core, it uses pslibrary's PAW files with an added f projector. That projector was set by agreement with VASP, so a repeat in VASP isn't wholly independent. "}, "run_times": ["melt and quench of 2 cells with the learned potential PET-MAD, 64 runs (164 atoms): 2,225 to 6,183 s each on 4 vCPUs (AMD EPYC, Intel Xeon).", "r²SCAN relaxation in our DFT code, 128 runs (164 atoms): 113 to 864 s each on 16 vCPUs (AMD EPYC, Intel Xeon).", "HSE06 single point in our DFT code, 4 runs (164 atoms): 510 to 821 s each on 16 vCPUs (AMD EPYC, Intel Xeon)."]}